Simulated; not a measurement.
{"formula": "Ni2PtZn", "space_group": "P4/mmm", "property": "electric field gradients and quadrupole couplings", "method": {"name": "r²SCAN", "program": "our DFT code", "known_error": "These runs use our DFT code's usual PAW data, as the ground state did."}, "notes": ["The gradients are for atoms at rest. Vzz is the tensor's principal value of largest size. A coupling is the size of eQVzz/h, for the isotope's tabulated quadrupole moment Q (Stone, IAEA, INDC(NDS)-0833, 2021).", "Spin–orbit coupling is left out, which can move the gradients at and beside Pt. In our tests it moved some heavy elements' by next to nothing, and Bi's in Bi₂Se₃ by over half.", "We haven't compared a gradient at Pt with measurement, so the known error doesn't cover it.", "The gradients are those of the magnetic state, whose order, uneven filling of the orbitals or slight distortion can give a site a gradient or an asymmetry that the structure's symmetry forbids. Where it makes a site's atoms differ, the largest is given. An NQR line leaves out the hyperfine field of that order, which would split it.", "The remaining notes are on the crystal's structure and ground state.", "r²SCAN can give a metal moments that are too large, or that the real one lacks, and can choose the wrong order."], "caution": "Some of these results are doubtful; see the notes after them.", "values": {"sites": {"Ni": {"Vzz_1e21_V_per_m2": -1.34, "asymmetry": 0.61, "isotope": "61Ni", "quadrupole_coupling_size_MHz": 5.26, "highest_NQR_line_MHz": 2.79}, "Pt": {"Vzz_1e21_V_per_m2": -12.0, "asymmetry": 0.0, "Vzz_axis": "along c"}, "Zn": {"Vzz_1e21_V_per_m2": 2.48, "asymmetry": 0.0, "isotope": "67Zn", "quadrupole_coupling_size_MHz": 7.32, "highest_NQR_line_MHz": 2.2}}}, "structure": {"cell": {"a": 3.643, "c": 3.739}, "sites": [["Ni", "2e", 0, 0.5, 0.5], ["Pt", "1a", 0, 0, 0], ["Zn", "1c", 0.5, 0.5, 0]], "relaxed_in": "r²SCAN", "starting_structure": "a calculated one from the Alexandria database"}, "ground_state": {"method": "r²SCAN", "program": "our DFT code", "energy_above_hull_meV_per_atom": 58, "magnetic_order": "ferromagnetic"}, "notes_on_the_results": {"notes": ["By Löwdin's projections in our DFT code, Pt's d orbitals hold 9.20 electrons, and dxy + dx²−y² − (dxz + dyz)/2 − dz² is +0.03, with z along the axis of Vzz. These counts move charge from anions to cations, so they compare only between sites with like neighbours, and to about 0.03 electron. A positive imbalance makes Vzz more positive, but uneven p orbitals, which aren't counted, often outweigh it.", "The gradient at Pt is what is left of large parts that cancel.", "The gradient at Ni is less sure than the known error says. In our repeats of gradients over 0.3 × 10²¹ V/m² that passed our other checks, our DFT code's and VASP's sizes differed by over a quarter at 17 of 48 sites of Ni, against 4% of the sites of most other elements.", "At Ni and Zn, a coarser mesh of k-points may change the gradient by up to a quarter, or by 0.04 × 10²¹ V/m² where it is small."]}, "run_times": {"this_property": ["Our DFT code, r²SCAN single point with electric field gradients (4 atoms, 20,280 k-points, spin-polarised): 42 s on 16 vCPUs (Intel Xeon).", "Our DFT code, r²SCAN single point with electric field gradients on a coarser k-mesh as a check (4 atoms, 7,680 k-points, spin-polarised): 2.2 min on 4 vCPUs (Intel Xeon).", "Our DFT code, r²SCAN single point (4 atoms, 4,056 k-points, spin-polarised): 73 s on 4 vCPUs (AMD EPYC).", "Together these used 25 vCPU-minutes."]}}